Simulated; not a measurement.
{"formula": "IrPdPt2", "space_group": "P4/mmm", "property": "plasma frequency and Fermi velocity", "method": {"name": "r²SCAN", "program": "The DFT code and BoltzTraP2 26.3.1", "known_error": "In our tests on 28 metals, its plasma frequencies missed the measured ones by 13% in the median and were mostly too high, most of all in the magnets Fe and FeSn, at 1.7 and 2.6 times the measured."}, "notes": ["BoltzTraP2 interpolated the bands from 5400 irreducible k-points. The sums over the Fermi surface are at 300 K, without spin–orbit coupling. The plasma frequency is Drude's, unscreened. All electrons are taken to have one mean free path λ, which isn't calculated. Correlations that make electrons heavier are left out.", "These are the figures of the magnetic order that is given, and can change much with that order.", "The remaining notes are on the crystal's structure and ground state.", "The magnetic orders were compared without spin–orbit coupling, which is strong on Ir, and can change which is lowest."], "caution": "The crystal's structure or ground state is in some doubt; see the notes after the results.", "values": {"plasma_frequency_eV": 6.73, "rms_fermi_velocity_1e5_m_per_s": 4.23, "resistivity_times_mean_free_path_1e-16_ohm_m2": 5.41, "lowest_plasma_frequency_eV": 6.12, "highest_plasma_frequency_eV": 7.01, "resistivity_times_mean_free_path_along_best_axis_1e-16_ohm_m2": 4.97, "resistivity_times_mean_free_path_along_worst_axis_1e-16_ohm_m2": 6.54, "spin_polarisation_of_current_percent": -9}, "structure": {"cell": {"a": 2.767, "c": 7.799}, "sites": [["Ir", "1a", 0, 0, 0], ["Pd", "1b", 0, 0, 0.5], ["Pt", "2h", 0.5, 0.5, 0.2427]], "relaxed_in": "r²SCAN", "starting_structure": "a calculated one from the Alexandria database"}, "ground_state": {"method": "r²SCAN", "program": "dft", "energy_above_hull_meV_per_atom": 57, "magnetic_order": "ferromagnetic"}, "notes_on_the_results": {"notes": ["The plasma frequency is 7.01 eV in the ab plane and 6.12 along c, with a root mean square of 6.73.", "The resistivity times λ is 4.97 × 10⁻¹⁶ Ω m² in the ab plane and 6.54 along c, with a harmonic mean of 5.41.", "The mean plasma frequency is 4.54 eV for the majority spin and 4.97 eV for the minority spin, which add in squares. In these sums the two spins have 0.77 and 0.67 states per eV and atom, with root-mean-square velocities of 3.90 and 4.58 × 10⁵ m/s. With one relaxation time, the current's spin polarisation is 9%, in favour of the minority spin.", "The remaining notes are on the crystal's structure and ground state.", "DFT often gives a metal weak moments that the real one lacks, so this one's may not be real.", "Spin–orbit coupling takes the ground state's largest spin moment from 0.41 to 0.13 μB."]}, "run_times": {"this_property": ["r²SCAN single point with band energies, 17 runs (4 atoms, 3,468 k-points, spin-polarised): from 11 s (bands at 320 k-points) to 29 s (bands at 771 k-points) on 16 vCPUs, summing to 5.0 min.", "BoltzTraP2, band interpolation and Boltzmann transport, 4 runs (4 atoms, 24 bands): from 27 s (126 irreducible k-points) to 56 s (1,989 irreducible k-points) on 4 vCPUs (AMD EPYC), summing to 2.4 min.", "BoltzTraP2, band interpolation and Boltzmann transport (4 atoms, 24 bands, 5,400 irreducible k-points): 3.6 min on 32 vCPUs (AMD EPYC).", "Together these used 3.4 vCPU-hours."]}}